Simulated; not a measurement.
{"formula": "Ho2CrS4", "space_group": "Pca2_1", "property": "magnetic ground state among collinear orders", "method": {"name": "r²SCAN", "program": "our DFT code", "known_error": "On insulators without a U in our tests, it told rightly whether a magnet has a net moment or is an antiferromagnet in 124 of 135, missed measured ordered moments by 0.4 μB on average, and gave an order to 9 of 22 that really have none. Its competing phases and elements may have used any of our builds. Put on one zero, their energies agreed within 0.13 meV per atom in nine of ten, but about one magnetic run in fifty ended in another state."}, "notes": ["The moments are spins alone, and a site's is that within a sphere whose radius is about 0.4 of its atom's shortest bond.", "A label such as Cr1 counts that element's sites, in the structure's order.", "Ho is calculated as trivalent, with its 4f electrons held in the core, so their moment and levels are left out. Its PAW file is pslibrary's, regenerated with an added f projector that was set by agreement with VASP.", "r²SCAN puts the magnetic metals Cr, Fe and Co too low in energy beside many of their compounds, so this crystal's energy above the hull may be too high."], "caution": "Some of these results are doubtful; see the notes after them.", "structure": {"cell": {"a": 12.547, "b": 7.486, "c": 12.506}, "sites": [["Ho", "4a", 0.1078, 0.1127, 0], ["Ho", "4a", 0.1283, 0.6142, 0.3607], ["Ho", "4a", 0.1352, 0.3641, 0.6925], ["Ho", "4a", 0.1345, 0.8642, 0.6958], ["Cr", "4a", 0.1104, 0.614, 0.9927], ["Cr", "4a", 0.1271, 0.116, 0.3638], ["S", "4a", 0.0084, 0.1158, 0.8079], ["S", "4a", 0.028, 0.6142, 0.5551], ["S", "4a", 0.0274, 0.6168, 0.8172], ["S", "4a", 0.0519, 0.1162, 0.5472], ["S", "4a", 0.2091, 0.1129, 0.188], ["S", "4a", 0.2112, 0.6149, 0.1631], ["S", "4a", 0.2251, 0.853, 0.9149], ["S", "4a", 0.2393, 0.3496, 0.908]], "relaxed_in": "r²SCAN", "starting_structure": "a calculated one from the Materials Project"}, "values": {"magnetic_order_without_4f_moments": "antiferromagnetic", "kind_of_order_is_decided_in_this_method": true, "net_moment_without_4f_moments_μB_per_formula_unit": 0.0, "site_moments_without_4f_moments_μB": {"Cr1": [3.42, -3.42], "Cr2": [3.39, -3.39], "S3": [0.05, -0.05], "S4": [0.04, -0.04]}, "list_of_orders": [{"order": "the ground state's order (spins opposed in all of the Cr1–Cr2 pairs at 3.95 Å, none at 5.23 Å, none at 5.25 Å and all at 5.96 Å)", "energy_meV_per_magnetic_atom": -3.5}, {"order": "spins opposed in all of the Cr1–Cr2 pairs at 3.95 Å, none at 5.23 Å, none at 5.25 Å and none at 5.96 Å", "energy_meV_per_magnetic_atom": -2.1}, {"order": "spins opposed in half of the Cr1–Cr2 pairs at 3.95 Å, none at 5.23 Å, none at 5.25 Å and half at 5.96 Å", "energy_meV_per_magnetic_atom": -1.2}, {"order": "parallel spins", "energy_meV_per_magnetic_atom": 0}, {"order": "spins opposed in all of the Cr1–Cr2 pairs at 3.95 Å, all at 5.23 Å, all at 5.25 Å and all at 5.96 Å", "energy_meV_per_magnetic_atom": 70}]}, "ground_state": {"method": "r²SCAN", "program": "our DFT code", "energy_above_hull_meV_per_atom": 24}, "notes_on_the_results": {"notes": ["By their coarse meshes of k-points, the list's energies can be several meV off.", "Spins are opposed in all of the Cr1–Cr2 pairs at 3.95 Å and in none at 5.23 Å. The spins form alternating (112) layers, 1.0 to 1.2 Å apart. The pairs that S bridges at over 140° are Cr–S–Cr at 5.23 Å (169°) and 5.25 Å (169°), all parallel.", "This is the lowest state found from 51 collinear starts. The list's distances and energies, per Cr, are from rougher runs with fewer k-points, on the structure relaxed from parallel spins. With the full k-points, and relaxed only where that promised a gain, this state lies 3.6 meV per Cr below parallel spins. Relaxing this order promised next to no gain, so its structure is the one to which the parallel start relaxed. The list leaves out further states, from +0.7 up. In the list, the states at −1.2 and 0 are metals.", "Without a U, the gap in r²SCAN of a compound with moments on an open d shell can be several times too narrow."]}}